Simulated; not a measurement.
{"material": "amorphous SiO₂/largely crystalline HfO₂ with an oxide layer of 50% Ba and 50% La", "family": "dipole layers between amorphous silica and largely crystalline hafnia", "design": {"dopant": "Ba", "codopant": "La", "share": 50}, "added_cations_1e14_per_cm2": {"Ba": 3.63, "La": 3.63}, "method": "Learned potentials made this structure. NEP89 quenched the two films, and PET-MAD relaxed them, and then, with every mass set to 25 u, melted the middle of the stack at 5000 K, held it at 3200 K for 4.5 ps, cooled it to 1400 K in 9 ps and then to 100 K, and relaxed it. r²SCAN at 500 eV (PAW, Γ point, dipole correction) then relaxed it for up to 12 steps, towards 0.12 eV/Å. Atoms tagged 0 stayed where the potentials put them, and those tagged 2 moved as one body. The undoped stacks' and crystalline oxides' values were calculated beforehand in the DFT code, with the same PAW files. A threshold shift is the vacuum step of a blank, which is the same stack with a layer of HfO₂, less this stack's.", "check_against_measurements": "This method missed its check: for six elements, differences between mean shifts were 0.32 V off, where 0.25 was allowed and predicting no change gives 0.44. That supports a large change's direction, and not its size. The other quantities are unchecked. No measured shift was compared for Ba.", "limits": "There is no silicon channel, gate metal or fixed charge, and the layer was put at the interface by hand. The potentials have no explicit long-range electrostatics. PET-MAD's energies favour large dipoles more than r²SCAN's do, so it probably exaggerates differences between layers. The slab's free faces can set its gap. The melt's height is fixed by an assumed volume for each oxide, which the added thickness mostly repeats.", "note": "This is one small glass. Its step scatters from glass to glass by 0.6 to 1.2 V, depending on the layer, so only the mean of many is a prediction. A state's shares are as the DFT code divides it among the atoms, and another division would give other shares.", "zero_of_the_shifts": "The blank only adds HfO₂ to HfO₂, which should shift nothing, yet its vacuum step lies 0.26 ± 0.05 V from that of the stack with no layer, for an unknown cause. So the zero of these shifts is unsure by about that much, and those from the blank were mostly more negative than the measured ones.", "threshold_shift_of_all_cells_V": {"mean": -1.017, "standard_error": 0.071, "cells": 128, "mean_from_the_stack_with_no_layer": -0.752}, "r2SCAN": {"vacuum_step_hafnia_less_silica_eV": -0.2, "slab_gap_eV": 4.028, "highest_filled_state_shares": {"O": 0.92, "Si": 0.01, "Hf": 0.03, "La": 0.04, "Ba": 0.0}, "lowest_empty_state_shares": {"O": 0.65, "Si": 0.19, "Hf": 0.01, "La": 0.08, "Ba": 0.06}, "threshold_shift_V": -0.798, "largest_force_left_eV_per_angstrom": 0.897, "dopants": {"Ba": {"effective_coordination_number": 4.54, "oxygen_bond_angstrom": 2.692, "share_of_its_oxygens_on_Si": 0.41, "share_of_its_oxygens_on_Hf": 0.59}, "La": {"effective_coordination_number": 4.66, "oxygen_bond_angstrom": 2.378, "share_of_its_oxygens_on_Si": 0.47, "share_of_its_oxygens_on_Hf": 0.58}}, "Si_O_Si_bridges": 43, "oxygens_on_one_Si": 10, "O_O_bonds": 0}, "structure_from_the_learned_potentials": {"cell_angstrom": [10.5, 10.5, 30.0], "elements": "O O Si Si Si Si O Si O O O Si O O O O O O O O Si Si Si Si O O O O O O O Si O O O O O O Si O Si O O O Si Si Si Si O O Si Si Si O O O Si O O O O O O Si Si Si O O O O O O Hf O O O Hf O Hf O O Hf Hf O Hf O O O O Hf O Hf Hf O O O O O O O O O O O O O O O O Hf O O Hf Hf O Hf O O O O Hf Hf Hf O Hf Hf Hf Hf O O O O O O Hf O O O O Hf Hf O O Hf O La O O Ba O O Ba Ba La Ba O O O La La O O", "tags": "010000111110011101010010010000100010011011011011111011111011000100110000112111222221222122211122112221212111111212222112121212211211222112112121111111111111111111", "positions_angstrom": [[1.488, 1.186, 7.092], [4.016, 1.308, 10.442], [5.208, 3.607, 6.436], [2.001, 6.512, 8.657], [0.108, 1.765, 7.787], [2.524, 10.424, 6.866], [8.476, 2.216, 10.298], [9.992, 1.591, 13.601], [3.383, 2.171, 12.833], [3.81, 10.103, 12.596], [5.865, 1.257, 12.591], [10.142, 4.735, 8.087], [2.964, 9.984, 8.385], [10.194, 8.082, 9.938], [4.362, 9.324, 10.238], [0.301, 0.477, 14.405], [0.076, 7.246, 5.293], [8.174, 7.293, 13.409], [6.92, 10.474, 6.305], [4.283, 4.888, 12.574], [5.449, 0.636, 6.639], [6.545, 5.991, 6.578], [4.676, 6.143, 11.672], [3.738, 6.014, 6.301], [5.057, 3.62, 8.053], [6.67, 3.958, 10.143], [7.717, 6.801, 5.822], [5.443, 2.107, 5.96], [2.614, 6.814, 5.469], [1.752, 9.341, 5.935], [2.087, 6.936, 10.161], [5.653, 4.68, 9.116], [9.348, 0.839, 7.278], [1.266, 7.563, 7.661], [7.788, 8.147, 10.783], [9.539, 5.99, 7.266], [3.376, 6.123, 7.886], [1.782, 9.045, 11.39], [8.282, 3.823, 10.459], [9.103, 8.836, 6.408], [3.411, 8.939, 11.526], [0.343, 1.685, 9.402], [10.342, 3.314, 7.306], [0.033, 1.726, 11.984], [6.901, 0.321, 13.583], [9.23, 7.217, 6.222], [4.288, 1.093, 12.12], [7.217, 7.908, 12.273], [4.604, 5.458, 10.128], [9.152, 4.545, 9.325], [9.777, 1.332, 10.62], [4.172, 0.146, 9.264], [0.888, 7.7, 11.037], [8.344, 1.154, 13.438], [6.553, 5.543, 14.686], [0.53, 6.723, 12.232], [7.737, 6.617, 14.895], [7.96, 9.428, 8.502], [3.78, 7.45, 11.997], [9.284, 10.323, 10.629], [6.523, 4.466, 6.01], [3.907, 4.44, 5.873], [3.986, 0.092, 6.119], [8.807, 8.978, 9.882], [1.427, 7.761, 6.044], [8.323, 10.082, 7.076], [6.55, 0.218, 15.133], [8.552, 4.303, 11.935], [5.176, 6.732, 6.111], [1.083, 5.178, 8.697], [6.45, 5.825, 8.229], [5.37, 0.556, 8.258], [7.184, 1.824, 20.608], [4.037, 5.275, 19.184], [7.451, 4.384, 22.885], [2.025, 8.141, 20.445], [3.135, 7.617, 16.629], [9.194, 5.795, 21.048], [7.452, 8.164, 24.264], [0.456, 6.918, 22.682], [3.951, 4.389, 22.894], [5.702, 5.5, 23.168], [3.949, 8.167, 24.27], [4.52, 6.193, 16.565], [5.702, 0.256, 23.176], [0.451, 4.388, 22.894], [9.201, 1.619, 24.657], [3.469, 3.374, 16.046], [2.2, 1.623, 24.664], [3.951, 2.919, 24.288], [5.701, 1.621, 24.654], [0.458, 6.855, 20.552], [7.658, 7.209, 20.495], [3.741, 0.438, 18.794], [2.201, 9.316, 24.701], [2.201, 4.068, 24.707], [1.686, 9.013, 17.295], [9.212, 3.676, 17.267], [9.198, 4.064, 24.706], [0.454, 9.642, 22.884], [3.944, 1.67, 22.701], [5.744, 6.183, 20.928], [2.2, 6.873, 24.648], [0.447, 0.192, 19.138], [7.45, 1.666, 22.699], [7.691, 3.673, 20.068], [9.501, 8.282, 20.233], [7.507, 5.984, 18.928], [6.303, 2.979, 15.017], [5.929, 4.616, 19.38], [5.703, 0.48, 21.108], [3.939, 6.918, 22.684], [8.882, 10.007, 19.179], [0.453, 8.166, 24.269], [5.703, 9.312, 24.696], [2.201, 0.262, 23.182], [7.451, 9.638, 22.878], [2.154, 5.684, 21.057], [7.157, 8.805, 19.411], [3.949, 9.643, 22.884], [2.286, 9.607, 19.075], [0.451, 2.919, 24.289], [3.926, 1.473, 20.504], [9.202, 6.869, 24.636], [0.625, 1.641, 20.568], [9.201, 5.499, 23.168], [2.201, 5.506, 23.173], [3.725, 6.797, 20.398], [2.356, 2.649, 20.152], [5.704, 4.065, 24.707], [5.346, 2.923, 20.33], [10.335, 3.196, 19.748], [5.699, 6.872, 24.635], [0.453, 1.671, 22.702], [7.451, 2.917, 24.285], [0.24, 5.928, 18.813], [9.074, 0.729, 20.974], [9.2, 9.309, 24.694], [7.411, 7.824, 15.884], [9.18, 4.606, 18.969], [9.203, 0.256, 23.177], [2.263, 0.283, 21.083], [7.449, 6.912, 22.68], [5.127, 4.388, 16.02], [1.69, 6.7, 15.538], [7.864, 2.076, 16.573], [9.174, 6.02, 15.329], [4.154, 9.086, 15.894], [2.231, 3.673, 11.266], [3.804, 8.009, 18.687], [6.173, 6.678, 11.978], [10.155, 8.732, 15.656], [2.956, 0.916, 15.296], [6.176, 9.17, 17.1], [2.013, 4.094, 18.124], [6.13, 3.76, 17.594], [8.723, 10.044, 17.231], [6.781, 9.375, 12.813], [0.401, 5.356, 14.221], [6.528, 3.846, 13.024], [7.473, 1.052, 18.821], [10.17, 3.071, 14.199]]}, "structure_after_r2SCAN": {"cell_angstrom": [10.5, 10.5, 30.0], "elements": "O O Si Si Si Si O Si O O O Si O O O O O O O O Si Si Si Si O O O O O O O Si O O O O O O Si O Si O O O Si Si Si Si O O Si Si Si O O O Si O O O O O O Si Si Si O O O O O O Hf O O O Hf O Hf O O Hf Hf O Hf O O O O Hf O Hf Hf O O O O O O O O O O O O O O O O Hf O O Hf Hf O Hf O O O O Hf Hf Hf O Hf Hf Hf Hf O O O O O O Hf O O O O Hf Hf O O Hf O La O O Ba O O Ba Ba La Ba O O O La La O O", "tags": "010000111110011101010010010000100010011011011011111011111011000100110000112111222221222122211122112221212111111212222112121212211211222112112121111111111111111111", "positions_angstrom": [[1.488, 1.186, 7.092], [3.921, 1.321, 10.379], [5.208, 3.607, 6.436], [2.001, 6.512, 8.657], [0.108, 1.765, 7.787], [2.524, 10.424, 6.866], [8.438, 2.232, 10.219], [9.808, 1.825, 13.536], [3.236, 2.221, 12.766], [3.79, 10.164, 12.562], [5.769, 1.364, 12.372], [10.142, 4.735, 8.087], [2.964, 9.984, 8.385], [10.253, 8.191, 9.813], [4.406, 9.328, 10.221], [0.004, 0.658, 14.361], [0.076, 7.246, 5.293], [8.132, 7.296, 13.386], [6.92, 10.474, 6.305], [4.27, 5.052, 12.667], [5.449, 0.636, 6.639], [6.545, 5.991, 6.578], [4.655, 6.228, 11.656], [3.738, 6.014, 6.301], [5.057, 3.62, 8.053], [6.646, 3.954, 10.137], [7.717, 6.801, 5.822], [5.443, 2.107, 5.96], [2.614, 6.814, 5.469], [1.752, 9.341, 5.935], [2.1, 6.981, 10.138], [5.653, 4.68, 9.116], [9.348, 0.839, 7.278], [1.266, 7.563, 7.661], [7.881, 8.098, 10.757], [9.539, 5.99, 7.266], [3.376, 6.123, 7.886], [1.794, 9.14, 11.304], [8.25, 3.829, 10.456], [9.103, 8.836, 6.408], [3.414, 9.005, 11.496], [0.317, 1.654, 9.388], [10.342, 3.314, 7.306], [-0.08, 1.804, 11.949], [6.769, 0.48, 13.403], [9.23, 7.217, 6.222], [4.158, 1.171, 12.048], [7.232, 7.969, 12.227], [4.617, 5.474, 10.147], [9.152, 4.554, 9.333], [9.724, 1.351, 10.58], [4.172, 0.146, 9.264], [0.899, 7.807, 10.948], [8.135, 1.468, 13.37], [6.26, 5.679, 14.582], [0.472, 6.837, 12.117], [7.518, 6.653, 14.857], [7.96, 9.428, 8.502], [3.723, 7.511, 11.985], [9.228, 10.344, 10.655], [6.523, 4.466, 6.01], [3.907, 4.44, 5.873], [3.986, 0.092, 6.119], [8.829, 9.004, 9.859], [1.427, 7.761, 6.044], [8.323, 10.082, 7.076], [6.207, 0.432, 14.883], [8.461, 4.305, 11.938], [5.176, 6.732, 6.111], [1.083, 5.178, 8.697], [6.45, 5.825, 8.229], [5.37, 0.556, 8.258], [5.931, 2.544, 20.441], [2.75, 6.104, 18.82], [6.206, 5.09, 22.69], [0.755, 8.77, 20.097], [2.434, 8.243, 16.671], [7.938, 6.411, 20.829], [6.207, 8.87, 24.069], [-0.789, 7.624, 22.488], [2.706, 5.095, 22.7], [4.457, 6.206, 22.973], [2.705, 8.873, 24.075], [4.1, 7.027, 16.254], [4.457, 0.962, 22.982], [-0.794, 5.094, 22.699], [7.956, 2.325, 24.462], [2.387, 4.515, 15.291], [0.955, 2.329, 24.469], [2.706, 3.625, 24.093], [4.457, 2.327, 24.459], [-0.78, 7.475, 20.348], [6.406, 7.778, 20.317], [2.463, 1.344, 18.561], [0.957, 10.022, 24.506], [0.956, 4.774, 24.512], [0.979, 9.823, 17.002], [7.709, 4.083, 17.106], [7.953, 4.77, 24.511], [-0.791, 10.348, 22.689], [2.699, 2.376, 22.506], [4.5, 6.777, 20.711], [0.955, 7.579, 24.453], [-0.737, 0.814, 18.974], [6.205, 2.372, 22.504], [6.386, 4.357, 19.735], [8.258, 8.907, 20.172], [6.242, 6.664, 18.627], [5.148, 3.29, 14.873], [4.633, 5.306, 18.99], [4.443, 1.231, 20.912], [2.694, 7.624, 22.489], [7.688, 10.598, 19.148], [-0.792, 8.872, 24.074], [4.458, 10.018, 24.501], [0.956, 0.968, 22.987], [6.206, 10.344, 22.683], [0.918, 6.357, 20.864], [5.979, 9.388, 19.24], [2.705, 10.349, 22.689], [1.16, 10.366, 18.882], [-0.794, 3.625, 24.094], [2.68, 2.258, 20.325], [7.958, 7.575, 24.441], [-0.607, 2.319, 20.381], [7.956, 6.205, 22.973], [0.956, 6.212, 22.978], [2.496, 7.484, 20.238], [1.075, 3.409, 20.031], [4.46, 4.771, 24.512], [4.083, 3.69, 20.088], [9.065, 3.827, 19.49], [4.455, 7.578, 24.44], [-0.792, 2.377, 22.507], [6.206, 3.623, 24.09], [-1.02, 6.558, 18.591], [7.866, 1.436, 20.822], [7.955, 10.015, 24.499], [7.148, 7.957, 15.694], [7.916, 5.211, 18.684], [7.958, 0.962, 22.982], [1.06, 0.978, 20.879], [6.205, 7.618, 22.485], [4.216, 5.105, 15.487], [0.989, 7.302, 15.702], [6.489, 2.367, 16.573], [8.838, 5.965, 15.445], [3.51, 9.654, 15.86], [1.842, 3.958, 11.79], [2.803, 8.788, 18.669], [6.129, 6.821, 11.913], [9.433, 9.2, 15.715], [2.38, 1.382, 15.334], [5.587, 9.062, 16.781], [0.777, 4.773, 17.944], [4.622, 4.315, 17.265], [7.666, 10.456, 17.209], [6.918, 9.502, 12.702], [0.192, 5.745, 14.252], [6.378, 3.86, 13.05], [6.277, 1.612, 18.753], [10.215, 3.298, 14.01]]}, "run_times": ["melt and quench of 2 cells with the learned potential PET-MAD, 64 runs (162 atoms): 1,986 to 5,332 s each on 4 vCPUs (AMD EPYC, Intel Xeon).", "r²SCAN relaxation, 128 runs (162 atoms): 138 to 1,000 s each on 16 vCPUs (AMD EPYC, Intel Xeon).", "HSE06 single point, 4 runs (162 atoms): 457 to 751 s each on 16 vCPUs (AMD EPYC)."]}